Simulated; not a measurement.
{"title": "The residual resistivity of Ti3Al (D019) with Al on sites of Ti, 6.2 for each 100 of all its sites, which is 8% of its Ti sites", "composition, at.%": {"Ti": 68.8, "Al": 31.2}, "the perfect crystal": "Ti3Al (D019), P6_3/mmc (194)", "series": ["The residual resistivity of Ti3Al (D019) with Al on sites of Ti", "The residual resistivity of Ti3Al (D019) with defects, about 6 for each 100 of all the crystal's sites", "The residual resistivity of aluminides with Al on sites of the other element, about 6 for each 100 of all the crystal's sites"], "method": "The Kubo–Greenwood formula, summed by our own script on the levels and velocities of plane-wave PAW DFT in VASP 6.6.1, in r²SCAN, PBEsol and LDA, all on structures that PBEsol relaxed at 400 eV on 2×2×2 k-points. Each method has one self-consistent run on each cell, on 8 other inequivalent k-points, at 400 eV, with a Gaussian smearing of 0.1 eV and the PBE PAW datasets Al and Ti_pv. The runs have no spin, and no moments were tried. The perfect crystal was run without spin, though r²SCAN gives it moments in some of our other runs. A periodic cell conducts perfectly by itself, so each one's conductivity, as a mean over directions, was summed with an added scattering rate η of 0.1 to 0.5 eV (a Lorentzian's half width), and fitted to 1/(ρ + aη) + cη. The result is the cells' mean ρ, and the extrapolation is our own. The atoms are at rest, so it leaves out phonons, as well as grain boundaries, surfaces, spin–orbit coupling and localisation beyond the cell.", "structures found by": "Three supercells of different shapes each had 144 Ti and 48 Al sites. In each, 12 random Ti atoms were replaced by Al. Each cell was shaken and relaxed on the learned potential PET-MAD, and PBEsol then relaxed its atoms and its cell. The disorder is frozen in, and wasn't annealed. We didn't calculate whether the crystal would hold so much, or would hold it in this form, so a real film may instead have other defects, clusters or a second phase.", "our tests": "We compared about 680 of our results with about 3 defects for each 100 sites, in PBEsol, with the dilute limit by another method and program, which they needn't match exactly. In hosts with ample carriers, about 530 defects with no spin gave a median of 0.99 times that limit, with four fifths between 0.78 and 1.22 times, and all between 0.3 and 2.5. Another 70 weak scatterers, whose limit is under 5 µΩ·cm, gave 0.8 to 2.3 times, and 34 that were run with spin 0.2 to 1.9. In semimetals and other hosts with few carriers, 46 gave 0.1 to 3.3 times. That leaves out the cases that we call unresolved and ten whose guests lay in another place, and no larger amount was compared. The functionals share these errors, so their spread is no bound on them.", "lab check": "This method narrowly passed its lab check on crystals. r²SCAN (or PBEsol, for three with moments) was off by a factor of 1.32 on average, where our limit for passing is 1.35, against the measured residual resistivities of 21 crystals with 2 to 26% of vacancies or solutes. It gave 0.6 to 1.3 times the measured value, but 3.5 times for one nitride whose perfect crystal is unstable. It put in the right order all ten pairs that differ only in amount, and whose measured values differ by over 20%. None had interstitials or exchanged atoms, and none was of NiAl, TiN, Ru, Mo, Rh or Ir.", "doubts": ["These cells have no spin, though r²SCAN gives their host or guest moments in some of our other runs. So r²SCAN's value may not be for its own lowest state.", "Some of these results are doubtful; see the notes after them."], "results": {"r²SCAN": {"the residual resistivity, in µΩ·cm": 195, "the same from each cell alone, µΩ·cm": [198, 197, 190], "the same from η of 0.2 to 0.6 eV, µΩ·cm": 197, "the same for the perfect crystal, which should give zero, µΩ·cm": 59.3, "states at the Fermi level, per eV and atom": 0.64, "the perfect crystal's states there": 0.5}, "PBEsol": {"the residual resistivity, in µΩ·cm": 186, "the same from each cell alone, µΩ·cm": [188, 187, 183], "the same from η of 0.2 to 0.6 eV, µΩ·cm": 185, "the same for the perfect crystal, which should give zero, µΩ·cm": 73.4, "states at the Fermi level, per eV and atom": 0.73, "the perfect crystal's states there": 0.56}, "LDA": {"the residual resistivity, in µΩ·cm": 184, "the same from each cell alone, µΩ·cm": [186, 185, 181], "the same from η of 0.2 to 0.6 eV, µΩ·cm": 183, "the same for the perfect crystal, which should give zero, µΩ·cm": 75.4, "states at the Fermi level, per eV and atom": 0.75, "the perfect crystal's states there": 0.56}}, "the methods' range, as % of their mean": 6, "the resistivity over the number of defects for each 100 of all the sites, µΩ·cm": {"r²SCAN": 31, "PBEsol": 30, "LDA": 29}, "the relaxed cells, in PBEsol": {"density, g/cm³": 4.26, "the perfect crystal's density, g/cm³": 4.38, "swelling over the perfect crystal with as many sites, % by volume (unsure by 0.5 points or more)": -0.3, "the largest principal strain of any cell against the perfect crystal, at equal volumes, % (unsure by up to 2 points)": 0.7, "rms move of the atoms from their sites, Å": 0.05, "shortest and typical distance from an atom of the first element to the nearest of the second, Å": {"Al–Al": [2.77, 2.82], "Al–Ti": [2.73, 2.79], "Ti–Ti": [2.72, 2.79]}}, "the first cell": {"vectors, Å": [[5.66, 9.858, 9.186], [5.707, -9.889, 9.19], [11.36, -0.025, -9.184]], "atoms, Å": [["Al", 7.07, -4.13, 8.02], ["Al", 14.19, -1.68, -1.16], ["Al", 5.67, -3.32, 5.74], ["Al", 7.08, -5.75, 10.37], ["Al", 17.1, -6.62, 3.48], ["Al", 2.83, 1.64, 1.15], ["Al", 8.51, -1.69, 3.44], ["Al", 11.38, -3.34, 1.15], ["Al", 8.49, -1.66, 8.05], ["Al", 11.37, -3.32, 5.74], ["Al", 8.53, -1.69, 12.64], ["Al", 11.35, -3.28, 10.35], ["Al", 11.36, -6.59, 8.06], ["Al", 8.51, 1.65, -3.44], ["Al", 5.68, 3.29, 3.44], ["Al", 8.5, 1.62, 1.15], ["Al", 5.68, 3.28, 8.03], ["Al", 8.51, 1.61, 5.75], ["Al", 17.02, 3.23, 3.46], ["Al", 8.52, 1.62, 10.34], ["Al", 9.91, -0.84, 14.93], ["Al", 19.88, -1.67, 8.03], ["Al", 5.67, 6.57, 5.75], ["Al", 17.01, -1.68, 3.43], ["Al", 15.61, -4.11, 3.47], ["Al", 14.19, -1.67, 3.44], ["Al", 17.02, -3.32, 1.14], ["Al", 15.59, -0.9, 5.74], ["Al", 14.22, -1.69, 8.05], ["Al", 17.06, -3.35, 5.75], ["Al", 11.35, 3.27, -1.15], ["Al", 14.21, 1.62, -3.44], ["Al", 11.31, 3.27, 3.44], ["Al", 14.19, 1.63, 1.17], ["Al", 11.35, 3.26, 8.04], ["Al", 14.18, 1.62, 5.73], ["Al", 11.38, 3.22, 12.64], ["Al", 14.22, 1.58, 10.32], ["Al", 5.67, -6.57, 8.05], ["Al", 8.54, -8.25, 5.75], ["Al", 12.77, 5.75, 3.44], ["Al", 14.23, -3.31, 10.36], ["Al", 14.24, -1.7, 12.62], ["Al", 11.37, 6.58, 1.16], ["Al", 8.52, 8.2, 8.03], ["Al", 11.38, 6.56, 5.74], ["Al", 4.27, -4.13, 3.43], ["Al", 2.85, -1.64, 3.45], ["Al", 5.71, -3.33, 1.15], ["Al", 21.31, 0.77, 8.08], ["Al", 17.08, 3.22, 8.04], ["Al", 19.87, 1.56, 5.75], ["Al", 11.38, -6.6, 3.44], ["Al", 14.28, -8.24, 1.17], ["Al", 14.22, 8.23, 3.46], ["Al", 17.04, 6.55, 1.16], ["Al", 9.95, -0.84, -3.45], ["Al", 9.97, -4.14, -1.16], ["Al", 8.54, -1.65, -1.14], ["Al", 11.38, -3.37, -3.46], ["Ti", 5.7, -1.7, 8.08], ["Ti", 12.79, -0.84, -3.43], ["Ti", 4.24, -0.8, 5.76], ["Ti", 15.58, -4.17, -1.18], ["Ti", 14.21, -3.28, -3.45], ["Ti", 2.84, 3.27, 3.44], ["Ti", 15.61, -5.74, 1.22], ["Ti", 12.81, 0.78, -5.72], ["Ti", 4.23, 0.83, 3.44], ["Ti", 17.11, -8.18, 1.16], ["Ti", 11.37, -1.72, 3.46], ["Ti", 7.14, -0.87, 1.15], ["Ti", 9.94, -0.82, 1.15], ["Ti", 9.97, -4.15, 3.41], ["Ti", 12.81, -4.15, 3.45], ["Ti", 8.55, -3.29, 1.16], ["Ti", 11.32, -1.68, 8.01], ["Ti", 7.11, -0.83, 5.72], ["Ti", 9.91, -0.88, 5.75], ["Ti", 9.96, -4.13, 8.02], ["Ti", 12.75, -4.09, 8.07], ["Ti", 8.5, -3.29, 5.73], ["Ti", 11.35, -1.66, 12.66], ["Ti", 7.1, -0.86, 10.37], ["Ti", 9.9, -0.87, 10.38], ["Ti", 9.97, -4.13, 12.64], ["Ti", 7.06, 5.78, 3.45], ["Ti", 8.52, -3.35, 10.33], ["Ti", 8.51, 3.24, -1.17], ["Ti", 9.96, -5.82, 5.74], ["Ti", 12.74, -5.78, 5.77], ["Ti", 7.06, 0.85, -1.12], ["Ti", 9.89, 0.8, -1.15], ["Ti", 11.4, -8.21, 5.75], ["Ti", 8.51, 3.22, 3.45], ["Ti", 10.0, -5.75, 10.35], ["Ti", 7.1, 4.09, 1.15], ["Ti", 7.1, 0.8, 3.43], ["Ti", 9.89, 0.8, 3.45], ["Ti", 5.65, 1.69, 1.16], ["Ti", 8.5, 3.24, 8.05], ["Ti", 4.3, 4.1, 5.75], ["Ti", 7.08, 4.08, 5.74], ["Ti", 7.1, 0.8, 8.04], ["Ti", 9.9, 0.83, 8.04], ["Ti", 5.68, 1.68, 5.74], ["Ti", 8.51, 3.25, 12.63], ["Ti", 15.64, 4.08, 1.14], ["Ti", 7.07, 4.08, 10.33], ["Ti", 18.43, 0.84, 3.41], ["Ti", 9.88, 0.8, 12.66], ["Ti", 17.02, 1.65, 1.13], ["Ti", 5.67, 8.21, 8.03], ["Ti", 18.41, -0.87, 5.67], ["Ti", 15.63, 5.72, -1.12], ["Ti", 7.07, 5.76, 8.03], ["Ti", 19.94, -3.3, 5.78], ["Ti", 12.82, -0.87, 1.16], ["Ti", 15.59, -0.81, 1.13], ["Ti", 18.43, -4.1, 3.46], ["Ti", 14.18, -3.3, 1.11], ["Ti", 17.11, -1.68, 7.99], ["Ti", 12.82, -0.85, 5.73], ["Ti", 15.64, -4.18, 8.04], ["Ti", 12.75, 5.76, -1.11], ["Ti", 14.18, -3.37, 5.82], ["Ti", 14.2, 3.23, -1.14], ["Ti", 15.7, -5.79, 5.73], ["Ti", 12.82, 4.06, -3.46], ["Ti", 12.82, 0.8, -1.13], ["Ti", 15.6, 0.82, -1.15], ["Ti", 11.39, 1.63, -3.43], ["Ti", 14.19, 3.25, 3.45], ["Ti", 9.89, 4.07, 1.13], ["Ti", 12.73, 4.1, 1.14], ["Ti", 12.75, 0.84, 3.42], ["Ti", 15.61, 0.77, 3.46], ["Ti", 11.34, 1.67, 1.16], ["Ti", 14.18, 3.23, 8.02], ["Ti", 9.91, 4.04, 5.77], ["Ti", 12.72, 4.08, 5.72], ["Ti", 12.77, 0.81, 8.06], ["Ti", 15.6, 0.79, 8.03], ["Ti", 11.36, 1.64, 5.74], ["Ti", 8.55, -6.66, 3.43], ["Ti", 9.98, 4.06, 10.34], ["Ti", 12.79, 4.01, 10.32], ["Ti", 12.84, 0.78, 12.61], ["Ti", 15.63, 0.79, 12.63], ["Ti", 11.36, 1.62, 10.34], ["Ti", 8.5, -6.58, 8.07], ["Ti", 4.27, -5.79, 5.69], ["Ti", 7.11, -5.82, 5.78], ["Ti", 7.14, -9.09, 8.04], ["Ti", 4.22, 0.85, -1.15], ["Ti", 11.36, 1.6, 14.94], ["Ti", 11.46, 8.21, 3.47], ["Ti", 12.79, -0.91, 10.32], ["Ti", 15.66, -0.89, 10.3], ["Ti", 9.97, 5.73, 3.46], ["Ti", 5.72, -1.7, -1.15], ["Ti", 12.84, -0.85, 14.92], ["Ti", 9.93, 9.01, 5.74], ["Ti", 9.96, 5.74, 8.06], ["Ti", 12.79, 5.7, 8.0], ["Ti", 8.52, 6.59, 5.7], ["Ti", 5.65, -1.7, 3.45], ["Ti", 1.48, -0.84, 1.16], ["Ti", 4.28, -0.81, 1.12], ["Ti", 7.08, -4.18, 3.48], ["Ti", 8.53, 6.59, 10.32], ["Ti", 14.28, -6.67, -1.15], ["Ti", 15.66, 4.04, 5.76], ["Ti", 18.48, 3.99, 5.74], ["Ti", 18.49, 0.78, 8.09], ["Ti", 17.07, 1.59, 5.77], ["Ti", 14.22, -6.62, 3.47], ["Ti", 10.0, -5.8, 1.13], ["Ti", 12.82, -5.86, 1.15], ["Ti", 12.82, -9.02, 3.43], ["Ti", 9.96, 0.85, -5.76], ["Ti", 17.05, 1.63, 10.33], ["Ti", 11.37, -1.75, -5.72], ["Ti", 18.47, -0.86, 10.35], ["Ti", 15.62, 9.04, 1.17], ["Ti", 15.62, 5.65, 3.46], ["Ti", 18.45, 5.68, 3.45], ["Ti", 14.2, 6.62, 1.14], ["Ti", 11.35, -1.69, -1.13], ["Ti", 7.16, -0.77, -3.41], ["Ti", 12.76, -4.17, -1.16], ["Ti", 14.21, 6.57, 5.71]]}, "notes_on_the_results": {"doubts": ["The perfect crystal should give zero, but gives 59 µΩ·cm in r²SCAN, 73 µΩ·cm in PBEsol and 75 µΩ·cm in LDA, as the fit can take low transitions between a crystal's own bands for scattering. But these cells' spectrum in PBEsol is flat on average up to 0.3 eV, and each method's value is within 10% of what its lowest 0.05 eV gives with no fit, so the fit probably doesn't err so here.", "The perfect crystal has few or slow carriers, which so few k-points sample poorly, so with few or weak defects the value may be off severalfold."]}, "run_times": ["relaxations with the learned potential PET-MAD, and not DFT, 4 runs (192 atoms): 22 to 31 s each on 4 vCPUs (AMD EPYC).", "PBEsol relaxation, in VASP, 7 runs (192 atoms): 507 to 2,756 s each on 32 vCPUs (AMD EPYC, Intel Xeon).", "r²SCAN single point with optical matrix elements, in VASP, 6 runs (192 atoms): 2,244 to 5,019 s each on 32 vCPUs (AMD EPYC).", "PBEsol single point with optical matrix elements, in VASP, 6 runs (192 atoms): 1,507 to 4,231 s each on 32 vCPUs (AMD EPYC, Intel Xeon).", "LDA single point with optical matrix elements, in VASP, 6 runs (192 atoms): 1,901 to 3,171 s each on 32 vCPUs (AMD EPYC, Intel Xeon)."]}